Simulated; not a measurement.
{"formula": "Pd7Ge2Sb", "space_group": "I4/mmm", "property": "electric field gradients and quadrupole couplings", "method": {"name": "r²SCAN", "program": "our DFT code", "known_error": "In our tests on 74 crystals, 83 quadrupole couplings of various elements lay typically 10% from the measured ones, and within 25% four times in five, though small ones can be far off."}, "notes": ["The gradients are for atoms at rest. Vzz is the tensor's principal value of largest size. A coupling is the size of eQVzz/h, for the isotope's tabulated quadrupole moment Q (Stone, IAEA, INDC(NDS)-0833, 2021). A site's number counts its element's sites in the structure's order.", "Spin–orbit coupling is left out, which can move the gradients at and beside Sb. In our tests it moved some heavy elements' by next to nothing, and Bi's in Bi₂Se₃ by over half."], "caution": "Some of these results are doubtful; see the notes after them.", "structure": {"cell": {"a": 4.028, "c": 20.092}, "sites": [["Pd", "2a", 0, 0, 0], ["Pd", "4d", 0, 0.5, 0.25], ["Pd", "8g", 0, 0.5, 0.1019], ["Ge", "4e", 0, 0, 0.1742], ["Sb", "2b", 0, 0, 0.5]], "relaxed_in": "r²SCAN", "starting_structure": "a calculated one from the Alexandria database"}, "values": {"sites": {"Pd1": {"Vzz_1e21_V_per_m2": -6.88, "asymmetry": 0.0, "isotope": "105Pd", "quadrupole_coupling_size_MHz": 110, "highest_NQR_line_MHz": 33.0}, "Pd2": {"Vzz_1e21_V_per_m2": 1.24, "asymmetry": 0.0, "isotope": "105Pd", "quadrupole_coupling_size_MHz": 19.8, "highest_NQR_line_MHz": 5.95}, "Pd3": {"Vzz_1e21_V_per_m2": -2.47, "asymmetry": 0.26, "isotope": "105Pd", "quadrupole_coupling_size_MHz": 39.4, "highest_NQR_line_MHz": 11.7}, "Ge": {"Vzz_1e21_V_per_m2": -1.39, "asymmetry": 0.0, "isotope": "73Ge", "quadrupole_coupling_size_MHz": 6.58, "highest_NQR_line_MHz": 1.1}, "Sb": {"Vzz_1e21_V_per_m2": 0.62, "asymmetry": 0.0, "Vzz_axis": "along c", "isotope": "121Sb", "quadrupole_coupling_size_MHz": 8.16, "highest_NQR_line_MHz": 2.45}}}, "ground_state": {"method": "r²SCAN", "program": "our DFT code", "energy_above_hull_meV_per_atom": 35, "magnetic_order": "none"}, "notes_on_the_results": {"notes": ["At Sb, a coarser mesh of k-points changes the gradient by 18%.", "By Löwdin's projections, Sb's p orbital along the axis of Vzz holds 1.12 electrons, and the two across it 1.09 each on average. These counts move charge from anions to cations, so they compare only between sites with like neighbours, and to about 0.03 electron. In our tests an imbalance of under 0.2 electron followed the gradient poorly.", "The gradient at Pd1, Pd2 and Pd3 is what is left of large parts that cancel. In our repeats of gradients over 0.3 × 10²¹ V/m² that passed our other checks, our DFT code's and VASP's sizes differed by over a quarter at 3 of 36 sites of Pd and 12 of 55 of Pt.", "At Pd1, Pd2, Pd3 and Ge, a coarser mesh of k-points may change the gradient by up to a quarter, or by 0.04 × 10²¹ V/m² where it is small."]}, "run_times": {"this_property": ["Our DFT code, r²SCAN single point with electric field gradients (10 atoms, 2,700 k-points): 11 s on 16 vCPUs (AMD EPYC).", "Our DFT code, r²SCAN single point with electric field gradients (10 atoms, 1,152 k-points): 44 s on 4 vCPUs (Intel Xeon).", "Our DFT code, r²SCAN single point (10 atoms, 576 k-points): 53 s on 4 vCPUs (Intel Xeon).", "Together these used 9.4 vCPU-minutes."]}}